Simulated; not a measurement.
{"film": "amorphous In–Ga–Zn oxide (In:Ga:Zn = 2:3:1)", "defect": "an oxygen vacancy", "method": "Plane-wave PAW DFT in VASP 6.6.1, with the potentials In_d, Ga_d_GW, Zn, O and H, at 450 eV, in a periodic amorphous cell of about 72 metal atoms, made self-consistent at the one k-point (¼, ¼, ¼). Each run begins with a rough one in PBEsol, which in a charged cell gives a BRMIX warning, as it starts from neutral atoms. Every run is a single point at a structure that r²SCAN relaxed in our DFT code, in a cell that a learned potential had quenched. A defect's structure is a minimum from a search about one site. It needn't be the lowest there, nor its charge the stable one. The cell has one defect for about 100 O, and a uniform background cancels any charge. Its O are matched to the perfect film's by the least movement, which also names any vacant site, and a distance from the defect is from the nearest of that site and its H. The O K edge is the absorption of X-rays by one O's 1s electron, in the dipole approximation, as the mean of three polarisations. The cell is made self-consistent, without spin, with a whole 1s electron or half of one taken from that O and from the cell, in the meta-GGA r²SCAN or LAK. With that density held, the empty levels are found at four special k-points. A line's energy is its level, plus the cost in total energy of the whole hole in the same functional, plus one constant for each method, which puts crystalline ZnO's highest peak at 537.6 eV, the median of seven published spectra, which span 1.1 eV. Lines are Gaussians, 1 eV wide at half height, and there are no vibrations or excitations of a second electron. Everything is for 528 to 548 eV. The edge is where the cross-section first reaches 0.25 Mb, the mean energy is weighted by it, and a peak is a maximum that stands out by 3% of the highest. An initial-state shift is the depth of r²SCAN's 1s level with no hole, less the mean in the perfect cell. For that, the levels of the half of the atoms that lie furthest from the defect are aligned with the perfect cell's. The O is the hydroxyl's, or at a vacancy the one within 4 Å whose level the vacancy changes most, up or down. It's compared with the O at the same site of the perfect film. A film's spectrum would be the mean over all its O. The initial-state shifts aren't corrected for the charged defect's periodic images or background. In, Ga and Zn count as bonded to O within 2.65, 2.35 and 2.5 Å, and to H within 2.45, 2.2 and 2.25, and H to O within 1.3.", "film's_making": "The film is modelled by 8 cubic, periodic and stoichiometric cells of 174 atoms, with no surface and no hydrogen of their own. A learned potential cooled each from a melt, at 10 K/ps from 1,900 to 700 K, at no pressure. r²SCAN relaxed the cells to zero pressure, though a cube keeps a shear stress of about 1 GPa, and aged them: it put a vacancy (neutral, and +2) or a proton at each O, or a hydride beside each metal atom, relaxed, undid that and relaxed again, and kept any form that was over 0.04 eV lower with no O–O or metal–metal bond. A wider search can still find lower ones. A sputtered or ALD film isn't made so, and its structure may differ.", "known_errors": "At three sites in r²SCAN with a whole hole, a 3×3×3 mesh in place of the four k-points changed the cross-section by 1% on average, and moved the edge and peaks by at most 0.1 eV, though a faint peak can come or go. No larger cell was tried, and no second code has repeated a spectrum.", "lab_check": "Six measured peaks of crystalline β-Ga₂O₃, In₂O₃ and Mg(OH)₂ were compared with our nearest ones. On the scale that we had fixed beforehand, from the highest peaks of ZnO and MgO, r²SCAN's with a whole hole were 1.0 eV off on average, or 30% of the peaks' spacing, which misses our bar of 15%. That matched different peaks of MgO, so after seeing the spectra we set the scale here on ZnO alone. On it the miss is 0.5 eV (15%) with a whole hole in either functional, which is no fresh test. Half a hole does as well on the oxides, but gives no separate first peak in the hydroxide. The heights weren't checked, and we found no measured spectrum of a film like these or of a defect.", "series": "O K edges: oxygen vacancies in amorphous In–Ga–Zn oxide (In:Ga:Zn = 2:3:1)", "cell": {"name": "cell 6, site 147", "atoms_with_no_defect": "In24 Ga36 Zn12 O102", "side_Å": 13.13, "film's_density_g/cm³": 5.81}, "charge": "+2", "metals_about_the_vacant_site_in_the_perfect_film": "InGa2", "atoms_within_4_Å_of_the_defect_or_described_below,_by_their_numbers_in_this_cell,_xyz_in_Å": "the vacant site: 0.00 0.00 0.00; O 91: 0.04 1.33 -1.15; Ga 40: 0.65 -0.32 -1.79; O 160: 1.31 -1.65 -0.69; Ga 53: 1.28 1.92 0.04; In 2: -2.32 -0.91 0.36; O 88: 2.61 0.73 0.39; O 133: -2.56 1.10 0.86; O 100: -1.40 -2.49 -0.62; In 5: 2.36 -1.34 1.18; O 150: -1.42 -1.24 2.31; O 110: 0.31 2.63 1.45; O 113: 1.33 -0.46 2.79; O 111: -0.48 -1.08 -2.94; Ga 29: -1.52 2.27 1.76; O 104: -3.01 -0.11 -1.47; O 97: 2.27 0.32 -2.52; O 123: 0.81 -2.88 1.76; Ga 35: -0.53 -3.45 0.66; Ga 31: 0.17 -1.84 3.28; In 7: -0.89 3.14 -2.08; In 3: 1.13 1.48 3.40; Ga 45: 3.77 0.07 -1.27; O 109: -1.06 1.56 3.51; Ga 28: -3.59 1.52 -0.86; Ga 24: 1.61 -3.34 -1.49", "O": "atom 91", "is": "the most changed O within 4 Å", "neighbours_(and_how_many_O_each_metal_has)": "Ga at 1.82 Å (4 O), Ga at 1.88 Å (4 O), In at 2.23 Å (6 O)", "from_the_defect_Å": 1.76, "in_the_perfect_film": "Ga at 1.84 Å (5 O), Ga at 1.85 Å (4 O), In at 2.07 Å (6 O)", "moved_from_there_Å": 1.0, "initial-state_shift_in_r²SCAN_eV": 0.82, "of_which_the_change_from_the_perfect_film_eV": 0.96, "absorption_in_the_perfect_film": {"cross-section_in_Mb_at_every_0.5_eV_from_528_eV": {"r²SCAN, whole hole": "0.00 0.00 0.00 0.00 0.00 0.00 0.01 0.05 0.12 0.26 0.46 0.62 0.79 0.86 0.83 0.81 0.84 0.81 0.80 0.85 0.95 0.97 0.80 0.64 0.60 0.65 0.64 0.62 0.57 0.47 0.37 0.30 0.26 0.26 0.26 0.25 0.26 0.29 0.30 0.33 0.37", "r²SCAN, half a hole": "0.00 0.00 0.00 0.00 0.00 0.01 0.04 0.07 0.14 0.27 0.41 0.54 0.69 0.72 0.71 0.80 0.87 0.85 0.85 0.91 1.08 1.18 1.06 0.86 0.81 0.82 0.82 0.85 0.78 0.62 0.49 0.39 0.34 0.32 0.30 0.30 0.32 0.31 0.34 0.39 0.40", "LAK, whole hole": "0.00 0.00 0.00 0.00 0.00 0.00 0.02 0.05 0.12 0.27 0.44 0.61 0.77 0.82 0.80 0.80 0.84 0.82 0.79 0.82 0.91 0.92 0.75 0.61 0.57 0.61 0.61 0.60 0.56 0.46 0.36 0.29 0.26 0.26 0.26 0.24 0.25 0.28 0.29 0.32 0.36"}, "peaks_in_eV_(and_Mb)": {"r²SCAN, whole hole": "534.5 (0.86), 536.0 (0.84), 538.3 (0.99), 540.7 (0.65)", "r²SCAN, half a hole": "538.5 (1.18), 541.5 (0.85)", "LAK, whole hole": "534.5 (0.82), 536.1 (0.85), 538.3 (0.94), 540.7 (0.62)"}, "edge_eV": {"r²SCAN, whole hole": 532.46, "r²SCAN, half a hole": 532.43, "LAK, whole hole": 532.45}, "mean_energy_eV": {"r²SCAN, whole hole": 538.76, "r²SCAN, half a hole": 539.16, "LAK, whole hole": 538.76}}, "absorption_with_the_defect": {"cross-section_in_Mb_at_every_0.5_eV_from_528_eV": {"r²SCAN, whole hole": "0.00 0.00 0.00 0.00 0.00 0.00 0.01 0.04 0.10 0.22 0.49 0.90 1.21 1.30 1.37 1.23 0.85 0.64 0.63 0.67 0.65 0.62 0.57 0.56 0.57 0.62 0.57 0.44 0.35 0.30 0.30 0.30 0.28 0.29 0.33 0.34 0.34 0.36 0.37 0.34 0.33", "r²SCAN, half a hole": "0.00 0.00 0.00 0.00 0.00 0.00 0.01 0.05 0.11 0.21 0.36 0.63 0.94 1.17 1.28 1.37 1.27 1.01 0.87 0.85 0.85 0.81 0.77 0.72 0.76 0.82 0.73 0.57 0.46 0.42 0.39 0.35 0.34 0.37 0.38 0.38 0.41 0.42 0.40 0.38 0.37", "LAK, whole hole": "0.00 0.00 0.00 0.00 0.00 0.00 0.01 0.04 0.10 0.23 0.52 0.95 1.19 1.23 1.30 1.19 0.82 0.61 0.61 0.65 0.62 0.60 0.57 0.55 0.56 0.59 0.55 0.43 0.35 0.30 0.29 0.29 0.28 0.29 0.32 0.33 0.34 0.36 0.36 0.33 0.32"}, "peaks_in_eV_(and_Mb)": {"r²SCAN, whole hole": "535.0 (1.37), 537.5 (0.67), 540.6 (0.62)", "r²SCAN, half a hole": "535.5 (1.37), 540.5 (0.82), 546.4 (0.42)", "LAK, whole hole": "535.1 (1.31), 537.4 (0.65), 540.6 (0.59), 546.8 (0.36)"}, "edge_eV": {"r²SCAN, whole hole": 532.57, "r²SCAN, half a hole": 532.68, "LAK, whole hole": 532.54}, "mean_energy_eV": {"r²SCAN, whole hole": 538.4, "r²SCAN, half a hole": 538.77, "LAK, whole hole": 538.38}}, "change_from_the_perfect_film_eV": {"edge": {"r²SCAN, whole hole": 0.11, "r²SCAN, half a hole": 0.26, "LAK, whole hole": 0.09}, "mean energy": {"r²SCAN, whole hole": -0.36, "r²SCAN, half a hole": -0.39, "LAK, whole hole": -0.38}}, "run_times": ["r²SCAN ground state, with core levels and field gradients, in VASP, 2 runs (173 to 174 atoms): 623 to 767 s each on 16 vCPUs (AMD EPYC, Intel Xeon).", "r²SCAN single point with a core hole, and its absorption at that density, in VASP, 2 runs (173 to 174 atoms): 2,551 to 3,209 s each on 16 vCPUs (AMD EPYC).", "r²SCAN single point with half a core hole, and its absorption at that density, in VASP, 2 runs (173 to 174 atoms): 1,954 to 3,989 s each on 16 vCPUs (AMD EPYC).", "LAK single point with a core hole, and its absorption at that density, in VASP, 2 runs (173 to 174 atoms): 2,932 to 3,296 s each on 16 vCPUs (AMD EPYC).", "LAK ground state, with core levels and field gradients, in VASP, 2 runs (173 to 174 atoms): 544 to 1,149 s each on 16 vCPUs (Intel Xeon)."]}